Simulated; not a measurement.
{"formula": "C18H34N4O6", "space_group": "P-1", "property": "Bader charges", "method": {"name": "r²SCAN+rVV10, with Bader's analysis of the density", "program": "our DFT code", "known_error": "In our tests on over 100 crystals, our DFT code's and VASP's mean charges of an element differed by 0.01 e in the median, and by about 0.3 e at most, in perchlorates, where our DFT code's match a calculation with all the electrons."}, "notes": ["Sites are numbered by element in the order of the structure's list, and are given only where an element's atoms differ by 0.05 e or more.", "A Bader charge is not an oxidation state: in a salt it's usually smaller, and in an alloy it also counts how the atoms share the space.", "Our own script averages the atoms' charges, and gives any maximum of the density on a bond between two like atoms of a non-metal or metalloid to those atoms.", "The remaining notes are on the crystal's structure and ground state.", "In a crystal of molecules, the gap in r²SCAN+rVV10 was typically 35 to 45% narrower than by G₀W₀ in our tests."], "values": {"mean_charges_e": {"C": 0.45, "H": 0.13, "O": -1.27, "N": -1.26}, "charges_of_unlike_sites_e": {"C1": 0.32, "C2": 0.01, "C3": 0.02, "C4": 0.03, "C5": 0.01, "C6": 0.01, "C7": 1.76, "C8": 1.55, "C9": 0.35, "H1": 0.02, "H2": 0.5, "H3": 0.01, "H4": 0.03, "H5": 0.53, "H6": 0.02, "H7": 0.0, "H8": 0.52, "H9": 0.5, "H10": 0.01, "H11": -0.01, "H12": 0.0, "H13": 0.09, "H14": 0.01, "H15": 0.0, "H16": 0.0, "H17": 0.06, "N1": -1.19, "N2": -1.33}, "mean_basin_volumes_Å3": {"C": 7.3, "H": 5.7, "O": 17.4, "N": 13.4}}, "structure": {"cell": {"a": 4.982, "b": 9.456, "c": 10.644, "alpha": 80.73, "beta": 84.76, "gamma": 85.54}, "sites": [["C", "2i", 0.0097, 0.2745, 0.1496], ["C", "2i", 0.0931, 0.7539, 0.7104], ["C", "2i", 0.0922, 0.4762, 0.3236], ["C", "2i", 0.1543, 0.613, 0.6578], ["C", "2i", 0.1974, 0.5023, 0.1829], ["C", "2i", 0.2585, 0.3615, 0.1298], ["C", "2i", 0.392, 0.1305, 0.8038], ["C", "2i", 0.4539, 0.0534, 0.5454], ["C", "2i", 0.4103, 0.8061, 0.3063], ["H", "2i", 0.0615, 0.1804, 0.3437], ["H", "2i", 0.0961, 0.9251, 0.8823], ["H", "2i", 0.0388, 0.5786, 0.3575], ["H", "2i", 0.0428, 0.5685, 0.1295], ["H", "2i", 0.1223, 0.1579, -0.0005], ["H", "2i", 0.1494, 0.6672, 0.9065], ["H", "2i", 0.2252, 0.6352, 0.5567], ["H", "2i", 0.1511, 0.9314, 0.4243], ["H", "2i", 0.2406, 0.0808, 0.1385], ["H", "2i", 0.2717, 0.8164, 0.6995], ["H", "2i", 0.2503, 0.4197, 0.3817], ["H", "2i", 0.3181, 0.5504, 0.7075], ["H", "2i", 0.2221, 0.7882, 0.2675], ["H", "2i", 0.3274, 0.3811, 0.0282], ["H", "2i", 0.3779, 0.5639, 0.1691], ["H", "2i", 0.42, 0.2968, 0.1798], ["H", "2i", 0.4997, 0.2973, 0.6502], ["O", "2i", 0.2135, 0.0927, 0.5652], ["O", "2i", 0.2226, 0.2171, 0.8497], ["O", "2i", 0.4171, 0.9969, 0.842], ["N", "2i", 0.0721, 0.1362, 0.0992], ["N", "2i", 0.3471, 0.9012, 0.3996]], "relaxed_in": "r²SCAN+rVV10", "starting_structure": "a measured one from the Crystallography Open Database"}, "ground_state": {"method": "r²SCAN+rVV10", "program": "our DFT code", "energy_above_hull_meV_per_atom": 85, "magnetic_order": "none"}, "notes_on_the_results": {"notes": ["The remaining notes are on the crystal's structure and ground state.", "Its volume ends 7% smaller than in the measured structure from which it began. The calculation leaves out thermal and zero-point expansion."]}, "run_times": {"this_property": ["Our DFT code, r²SCAN+rVV10 single point with Bader charges (62 atoms, 84 k-points): 31 s on 16 vCPUs (AMD EPYC)."]}}